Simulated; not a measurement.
{"formula": "C12H12N2O2S2", "space_group": "P2_1/c", "property": "Bader charges", "method": {"name": "r²SCAN+rVV10, with Bader's analysis of the density", "program": "our DFT code", "known_error": "In our tests on over 100 crystals, our DFT code's and VASP's mean charges of an element differed by 0.01 e in the median, and by about 0.3 e at most, in perchlorates, where our DFT code's match a calculation with all the electrons."}, "notes": ["Sites are numbered by element in the order of the structure's list, and are given only where an element's atoms differ by 0.05 e or more.", "A Bader charge is not an oxidation state: in a salt it's usually smaller, and in an alloy it also counts how the atoms share the space.", "Our own script averages the atoms' charges, and gives any maximum of the density on a bond between two like atoms of a non-metal or metalloid to those atoms.", "The remaining notes are on the crystal's structure and ground state.", "In a crystal of molecules, the gap in r²SCAN+rVV10 was typically 35 to 45% narrower than by G₀W₀ in our tests."], "values": {"mean_charges_e": {"C": 0.09, "H": 0.1, "O": -0.63, "N": -0.69, "S": 0.2}, "charges_of_unlike_sites_e": {"C1": -0.11, "C2": 0.02, "C3": 0.24, "C4": 0.0, "C5": 0.01, "C6": 0.37, "H1": 0.05, "H2": 0.1, "H3": 0.09, "H4": 0.08, "H5": 0.1, "H6": 0.18}, "mean_basin_volumes_Å3": {"C": 9.9, "H": 5.9, "O": 16.7, "N": 9.4, "S": 25.8}}, "structure": {"cell": {"a": 8.04, "b": 6.912, "c": 10.622, "beta": 91.51}, "sites": [["C", "4e", 0.0423, 0.0918, 0.478], ["C", "4e", 0.2, 0.0274, 0.9276], ["C", "4e", 0.2278, 0.0965, 0.049], ["C", "4e", 0.2723, 0.6449, 0.391], ["C", "4e", 0.3736, 0.7452, 0.4766], ["C", "4e", 0.3989, 0.6743, 0.597], ["H", "4e", 0.0506, 0.6973, 0.0542], ["H", "4e", 0.1286, 0.0623, 0.4023], ["H", "4e", 0.1245, 0.11, 0.8616], ["H", "4e", 0.2503, 0.6997, 0.2968], ["H", "4e", 0.4339, 0.6221, 0.9488], ["H", "4e", 0.477, 0.7423, 0.669], ["O", "4e", 0.344, 0.0599, 0.2465], ["N", "4e", 0.3244, 0.5073, 0.6331], ["S", "4e", 0.1566, 0.1892, 0.6134]], "relaxed_in": "r²SCAN+rVV10", "starting_structure": "a measured one from the Crystallography Open Database"}, "ground_state": {"method": "r²SCAN+rVV10", "program": "our DFT code", "energy_above_hull_meV_per_atom": 327, "magnetic_order": "none"}, "notes_on_the_results": {"notes": ["The remaining notes are on the crystal's structure and ground state.", "Its volume ends 5% smaller than in the measured structure from which it began. The calculation leaves out thermal and zero-point expansion."]}, "run_times": {"this_property": ["Our DFT code, r²SCAN+rVV10 single point with Bader charges (60 atoms, 72 k-points): 40 s on 16 vCPUs (Intel Xeon)."]}}